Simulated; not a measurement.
{"formula": "Y2ZrAu6", "space_group": "C2/m", "property": "orbital make-up of the electronic states", "method": {"name": "r²SCAN, with Löwdin's projections of the states", "program": "our DFT code", "known_error": "In our tests on 61 crystals, our DFT code and VASP agreed within 0.05 eV on a centre and 1 point on a share nine times in ten, but another choice of orbitals often changes a share by 10 to 60% of itself, and typically moves a centre by 0.1 eV, or by 0.3 for an early metal's d and 0.7 for a metal's p."}, "notes": ["Our DFT code projects the states on free atoms' orbitals, made orthogonal by Löwdin's method, and our own script averages over energy, so counts and shares are approximate.", "A shell's centre is the mean energy of the middle 80% of its filled states, over all its element's atoms, and its marks are the means around their 10% and 90% points. Its count includes its share of the bonds, so a formally empty shell has one too.", "Energies are from the Fermi level, and states are counted down to −12 eV, or −17 for Y 4d and Zr 4d. A shell may have gaps between its marks, so its centre is a mean and needn't be a level. Weight in a distant band can pull a mark far out, and the centre too.", "Densities of states are of both spins, and are converged to about 5%, except beside narrow peaks and in dips. Those at the Fermi level are averaged over about 0.1 eV, so beside a steep edge they take in its tail.", "The rest of the states lies in shells that aren't named, such as most elements' outer s, or in no orbital, as between the atoms. Most metals' empty p shells aren't projected on, so their neighbours' counts and shares take in part of that weight.", "The d shell of Y is wide enough to take in part of the neighbours' states, so its weight in the filled states and at the Fermi level can be too high.", "These states are calculated without spin–orbit coupling, which would split Au 5d."], "values": {"filled_shells": {"Y 4d": {"electrons_per_atom": 2.2, "centre_eV": -2.96, "lower_mark_eV": -6.2, "upper_mark_eV": -0.3}, "Zr 4d": {"electrons_per_atom": 3.0, "centre_eV": -2.83, "lower_mark_eV": -6.2, "upper_mark_eV": -0.3}, "Au 5d": {"electrons_per_atom": 9.6, "centre_eV": -4.91, "lower_mark_eV": -6.2, "upper_mark_eV": -3.6}}, "states_at_the_fermi_level_per_eV_per_atom": 0.38, "mean_states_per_eV_per_atom_in_ranges_from_the_fermi_level": {"−1.5 to 0 eV": 0.39, "−0.3 to 0 eV": 0.46, "0 to 0.3 eV": 0.42, "0 to 1.5 eV": 0.58}, "shares_at_the_fermi_level_percent": {"Y 4d": 32, "Zr 4d": 26, "Au 5d": 9, "the rest": 34}, "states_at_the_fermi_level_per_eV_per_atom_of_its_element": {"Y 4d": 0.54, "Zr 4d": 0.87, "Au 5d": 0.05}}, "structure": {"cell": {"a": 5.152, "b": 16.105, "c": 5.129, "beta": 120.1}, "sites": [["Y", "4g", 0, 0.3337, 0], ["Zr", "2c", 0, 0, 0.5], ["Au", "4i", 0.3387, 0, 0.1689], ["Au", "8j", 0.1622, 0.1597, 0.3342]], "relaxed_in": "r²SCAN", "starting_structure": "a calculated one from the Alexandria database"}, "ground_state": {"method": "r²SCAN", "program": "our DFT code", "energy_above_hull_meV_per_atom": 89, "magnetic_order": "none"}, "notes_on_the_results": {"notes": ["Within 1.5 eV of the Fermi level the density of states, per eV and atom and averaged over about 0.1 eV, is highest (0.85) at +1.45 eV. Within 1.5 eV of the Fermi level it is lowest (0.21) at −1.00 eV."]}, "run_times": {"this_property": ["Our DFT code, r²SCAN single point with density of states (9 atoms, 8×8×8 k-mesh, 15×15×15 k-mesh for the density of states): 1.8 min on 16 vCPUs (Intel Xeon)."]}}